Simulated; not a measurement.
{"guest": "S", "face": "Mo(100)", "about": "S in place of Mo, from the face inwards. That bears on whether it gathers at the face of a growing film of Mo, or is buried in it.", "method": "Plane-wave PAW DFT in VASP 6.6.1, with its usual datasets at 450 eV. rev-vdW-DF2 made the structures, from the proposals of the learned potential PET-MAD. RPBE, BEEF-vdW and r²SCAN+rVV10 are single points on those, with all lengths scaled to each one's own lattice. The face is an ideal one, in a small cell with no other defect, and energies are electronic unless they say otherwise. The slab is Mo56, 9.3 Å thick with its lowest 16 atoms held, in a cell of 0.79 nm² by 22.9 Å. Its k-mesh is 3×3 for structures and 4×4 shifted for energies, which are extrapolated from a Gaussian smearing of 0.2 eV, and have a dipole correction. The slab's runs have no spin, and each state was tested for a magnet from one start in rev-vdW-DF2. Against rev-vdW-DF2's, lengths are +0.9% in RPBE, +0.6% in BEEF-vdW, +0.0% in r²SCAN+rVV10. The guest is counted from H2S less H2, in the gas, and the atom that it replaces from solid Mo.", "search": "One Mo atom was replaced in each of 4 of its planes. At each site, PET-MAD relaxed 32 starts up to 1.5 Å off the site, and DFT the lowest one or two that stayed within 2.4 Å of it and left the other atoms on theirs. Any structure in which whole planes of the film had slid was set aside, even if lower, since these values are for the unfaulted film. The guest may be lower between the atoms, on top of the face, or where a neighbour has filled the site, none of which is sought here, and nor is any barrier.", "known_errors": ["Our check against measurements, mostly quoted ones, had only lone atoms in pure metals, with no halogen and only two on a lattice site. It added the interstitials' zero-point energies. For the deepest H's energy against the enthalpy of solution in the bulk, in 14 cases (H), rev-vdW-DF2 was off by a mean 0.11 eV (24% of their mean size), and by 21% in the changes between them, which met our mark. The first figure is 42% in RPBE, 52% in BEEF-vdW and 23% in r²SCAN+rVV10. For the face's state against the deepest, beside the enthalpy of segregation, in 15 cases (C, S, Si and H), rev-vdW-DF2 was off by a mean 0.29 eV (23% of their mean size), and by 56% in the changes between them, which missed our mark. The first figure is 25% in RPBE, 25% in BEEF-vdW and 30% in r²SCAN+rVV10. Those on a lattice site were off by 0.70 eV (50%) and 0.75 eV (79%), against measurements that we had marked beforehand as weak.", "In random samples, the differences between a case's states and tops moved by a mean 0.01 eV (1% of their mean size) and at most 0.10 eV, in 174 cases, with two more k-points each way in rev-vdW-DF2. Lone atoms' formation energies then moved by a mean 0.01 eV (1% of their mean size) and at most 0.14 eV, in 171 cases. The Bader charges' grid wasn't tested.", "Our DFT code, a second code with its own datasets, differed on the energies between states and tops by a mean 0.02 eV (1% of their mean size) and at most 0.14 eV, in 122 cases, and in r²SCAN+rVV10 by a mean 0.02 eV (1% of their mean size) and at most 0.15 eV, in 122 cases. It didn't repeat the formation energies.", "On lattice sites, a larger slab moved those differences in rev-vdW-DF2 by a mean 0.11 eV (13% of their mean size) and at most 0.53 eV, in 18 cases, and the formation energies by a mean 0.09 eV (5% of their mean size) and at most 0.59 eV, in 20 cases.", "Between the atoms, a larger slab moved those differences in rev-vdW-DF2 by a mean 0.08 eV (4% of their mean size) and at most 0.37 eV, in 9 cases, and the formation energies by a mean 0.05 eV (4% of their mean size) and at most 0.20 eV, in 9 cases.", "With three times the starts, on the same potential, 1 of 119 states and 1 of 15 tops were new or over 0.05 eV lower."], "sites": [{"site_under_the_outermost_atoms_Å": 0.0, "the_guest_lies": "in the site", "formation_energy_eV": {"rev-vdW-DF2": -2.15, "RPBE": -1.53, "BEEF-vdW": -1.92, "r²SCAN+rVV10": -2.18, "range": "0.65 eV, 33% of their mean size", "signs": "agree"}, "energy_over_that_at_4.6_Å_eV": {"rev-vdW-DF2": -3.63, "RPBE": -3.72, "BEEF-vdW": -3.76, "r²SCAN+rVV10": -4.09, "range": "0.46 eV, 12% of their mean size", "signs": "agree"}, "in_rev-vdW-DF2": {"move_off_the_site_Å": 0.37, "height_over_the_clean_face's_outermost_atoms_Å": -0.3, "nearest_neighbours_Å": {"Mo": [2.5, 2.51, 2.53, 2.54, 2.71]}, "bader_charge_e": -0.92, "largest_move_of_a_film_atom_Å": 0.48, "it_and_its_neighbours_Å": "S 0.00 0.00 -0.30; Mo -0.02 -2.25 -1.40; Mo 2.25 0.02 -1.40; Mo -2.28 0.02 -1.40; Mo -0.02 2.29 -1.40; Mo -0.01 0.01 -3.01"}}, {"site_under_the_outermost_atoms_Å": 1.4, "the_guest_lies": "beside or over the vacancy, rather than in it", "formation_energy_eV": {"rev-vdW-DF2": 0.47, "RPBE": 1.14, "BEEF-vdW": 0.83, "r²SCAN+rVV10": 0.7, "range": "0.67 eV, 85% of their mean size", "signs": "agree"}, "energy_over_that_at_4.6_Å_eV": {"rev-vdW-DF2": -1.0, "RPBE": -1.05, "BEEF-vdW": -1.01, "r²SCAN+rVV10": -1.21, "range": "0.21 eV, 20% of their mean size", "signs": "agree"}, "in_rev-vdW-DF2": {"move_off_the_site_Å": 0.8, "height_over_the_clean_face's_outermost_atoms_Å": -0.91, "nearest_neighbours_Å": {"Mo": [2.37, 2.38, 2.53, 2.57, 2.58, 2.78, 2.8]}, "bader_charge_e": -0.98, "largest_move_of_a_film_atom_Å": 0.48, "it_and_its_neighbours_Å": "S 0.00 0.00 -0.91; Mo -2.12 0.02 0.15; Mo 2.31 0.01 -0.35; Mo -1.55 0.01 -2.92; Mo 0.77 -2.30 -0.05; Mo 0.76 2.31 -0.05; Mo -1.58 -2.24 -1.38; Mo -1.58 2.26 -1.39"}}, {"site_under_the_outermost_atoms_Å": 3.0, "the_guest_lies": "in the site", "formation_energy_eV": {"rev-vdW-DF2": 0.7, "RPBE": 1.42, "BEEF-vdW": 1.07, "r²SCAN+rVV10": 1.16, "range": "0.72 eV, 66% of their mean size", "signs": "agree"}, "energy_over_that_at_4.6_Å_eV": {"rev-vdW-DF2": -0.78, "RPBE": -0.77, "BEEF-vdW": -0.76, "r²SCAN+rVV10": -0.75, "range": "0.03 eV, 4% of their mean size", "signs": "agree"}, "in_rev-vdW-DF2": {"move_off_the_site_Å": 0.44, "height_over_the_clean_face's_outermost_atoms_Å": -3.47, "nearest_neighbours_Å": {"Mo": [2.48, 2.5, 2.5, 2.51, 2.76, 2.97, 2.97, 2.99]}, "bader_charge_e": -0.92, "largest_move_of_a_film_atom_Å": 0.35, "it_and_its_neighbours_Å": "S 0.00 0.00 -3.47; Mo 0.00 2.21 -4.60; Mo 2.23 -0.03 -4.60; Mo -2.23 -0.03 -4.60; Mo 0.00 -2.24 -4.59; Mo 0.00 -0.02 -6.23; Mo -2.19 -0.02 -1.47; Mo 2.19 -0.02 -1.46; Mo 0.00 2.20 -1.45"}}, {"site_under_the_outermost_atoms_Å": 4.6, "the_guest_lies": "in the site", "formation_energy_eV": {"rev-vdW-DF2": 1.47, "RPBE": 2.19, "BEEF-vdW": 1.84, "r²SCAN+rVV10": 1.91, "range": "0.72 eV, 39% of their mean size", "signs": "agree"}, "in_rev-vdW-DF2": {"move_off_the_site_Å": 0.34, "height_over_the_clean_face's_outermost_atoms_Å": -4.5, "nearest_neighbours_Å": {"Mo": [2.47, 2.5, 2.56, 2.61, 2.79, 2.85, 2.9, 2.96]}, "bader_charge_e": -0.92, "largest_move_of_a_film_atom_Å": 0.08, "it_and_its_neighbours_Å": "S 0.00 0.00 -4.50; Mo 1.98 0.18 -3.04; Mo -0.25 -2.02 -3.05; Mo 1.94 0.19 -6.15; Mo -0.26 -2.00 -6.16; Mo -0.24 2.38 -3.07; Mo -2.45 0.18 -3.06; Mo 2.02 -2.08 -4.61; Mo -0.26 2.42 -6.19"}}], "doubts": ["Some of these results are doubtful; see the notes after them."], "notes_on_the_results": {"doubts": ["The state at 0.0 Å may be a magnet, as its test with spin gave no usable energy.", "The state at 0.0 Å isn't the lowest that was found. A structure with the guest over 2.4 Å from the site lies 0.97 eV lower, in rev-vdW-DF2 on the structures' mesh, and such structures weren't sought for themselves.", "The state at 1.4 Å isn't the lowest that was found. A structure with one of the film's atoms moved by over 1.5 Å lies 3.61 eV lower, in rev-vdW-DF2 on the structures' mesh, and such structures weren't sought for themselves."]}, "run_times": ["rev-vdW-DF2 single points on a crystal at several volumes in VASP (1 atoms): 353 s on 16 vCPUs (AMD EPYC).", "RPBE single points on a crystal at several volumes in VASP (1 atoms): 25 s on 16 vCPUs (AMD EPYC).", "BEEF-vdW single points on a crystal at several volumes in VASP (1 atoms): 420 s on 16 vCPUs (AMD EPYC).", "r²SCAN+rVV10 single points on a crystal at several volumes in VASP (1 atoms): 94 s on 16 vCPUs (AMD EPYC).", "a search with the learned potential PET-MAD, 5 runs (56 atoms): 63 to 94 s each on 16 vCPUs (AMD EPYC, Intel Xeon).", "rev-vdW-DF2 relaxation of a slab in VASP, with the learned potential PET-MAD choosing the steps, 12 runs (56 atoms): 1,488 to 3,844 s each on 16 vCPUs (AMD EPYC, Intel Xeon).", "rev-vdW-DF2 single point on a slab in VASP, with Bader's charges by critic2, 5 runs (56 atoms): 711 to 1,481 s each on 16 vCPUs (AMD EPYC, Intel Xeon).", "RPBE, BEEF-vdW and r²SCAN+rVV10 single points on a slab in VASP, 5 runs (56 atoms): 3,835 to 5,361 s each on 16 vCPUs (AMD EPYC, Intel Xeon).", "rev-vdW-DF2 test for spin in VASP, 5 runs (56 atoms): 4,080 to 15,164 s each on 16 vCPUs (AMD EPYC, Intel Xeon).", "rev-vdW-DF2 relaxation of a molecule, and its single points in four functionals, in VASP, 2 runs (2 to 3 atoms): 132 to 206 s each on 16 vCPUs (AMD EPYC)."]}